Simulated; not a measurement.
{"material": "amorphous SiO₂/largely crystalline HfO₂ with an oxide layer of 50% Al and 50% Ho, at 10.9×10¹⁴ cations/cm²", "family": "thinner and thicker dipole layers between amorphous silica and largely crystalline hafnia", "design": {"dopant": "Al", "codopant": "Ho", "share": 50, "cations": 12}, "added_cations_1e14_per_cm2": {"Al": 5.44, "Ho": 5.44}, "method": "Learned potentials made this structure. NEP89 quenched the two films, and PET-MAD relaxed them, and then, with every mass set to 25 u, melted the middle of the stack at 5000 K, held it at 3200 K for 4.5 ps, cooled it to 1400 K in 9 ps and then to 100 K, and relaxed it. r²SCAN in our DFT code at 500 eV (PAW, Γ point, dipole correction) then relaxed it for up to 12 steps, towards 0.12 eV/Å. Atoms tagged 0 stayed where the potentials put them, and those tagged 2 moved as one body. The undoped stacks' and crystalline oxides' values were calculated beforehand in our DFT code, with the same PAW files. A threshold shift is the vacuum step of a blank, which is the same stack with a layer of HfO₂, less this stack's. The learned potential is poor for open 4f shells, so it melted Y in place of Ho, and only the DFT relaxation tells the two apart. There Ho is trivalent, with its 4f electrons held in the core, so their levels are left out of the gap. The blank's layer has as many cations as this one. What HSE06 adds to the blank is taken from a blank with eight. No cell was tested for whether bonds still join the silica to the hafnia.", "check_against_measurements": "At this dose the method failed its check. With La, Al and Y, mean shifts from the blank were 0.37 V off, where predicting no shift gives 0.29, though the three came out in the measured order. From the stack with no layer, which wasn't the check's zero, they were 0.20 V off. The measured values were interpolated or scaled from other doses, and the other elements and quantities are unchecked at this one. Measured with Al alone, in other stacks: +40 mV for each 10¹⁴/cm² (Suarez-Segovia et al., IEEE Electron Device Letters), and +0.12 V for 0.56 nm of its oxide (Zheng et al., IEEE Transactions on Electron Devices, 2022). No measured shift was compared for Ho.", "limits": "There is no silicon channel, gate metal or fixed charge, and the layer was put at the interface by hand. The potentials have no explicit long-range electrostatics. PET-MAD's energies favour large dipoles more than r²SCAN's do, so it probably exaggerates differences between layers. The slab's free faces can set its gap. The melt's height is fixed by an assumed volume for each oxide, which the added thickness mostly repeats.", "note": "This is one small glass. Its step scatters from glass to glass by 0.6 to 1.2 V, depending on the layer, so only the mean of many is a prediction. A state's shares are as our DFT code divides it among the atoms, and another division would give other shares.", "caution": "Some of these results are doubtful; see the notes after them.", "zero_of_the_shifts": "The blank only adds HfO₂ to HfO₂, which should shift nothing, yet its vacuum step lies 0.41 ± 0.05 V from that of the stack with no layer, for an unknown cause. So the zero of these shifts is unsure by about that much, and those from the blank were mostly more negative than the measured ones. This layer's mean shift is negative from the blank and positive from the stack with no layer, so the calculation doesn't show which way it moves a threshold.", "threshold_shift_of_all_cells_V": {"mean": -0.282, "standard_error": 0.087, "cells": 128, "mean_from_the_stack_with_no_layer": 0.128}, "r2SCAN": {"vacuum_step_hafnia_less_silica_eV": -0.812, "slab_gap_eV": 4.416, "highest_filled_state_shares": {"O": 0.94, "Si": 0.01, "Hf": 0.02, "Ho": 0.02, "Al": 0.01}, "lowest_empty_state_shares": {"O": 0.4, "Si": 0.0, "Hf": 0.6, "Ho": 0.0, "Al": 0.0}, "threshold_shift_V": -0.64, "largest_force_left_eV_per_angstrom": 0.054, "dopants": {"Al": {"effective_coordination_number": 4.23, "oxygen_bond_angstrom": 1.802, "share_of_its_oxygens_on_Si": 0.1, "share_of_its_oxygens_on_Hf": 0.65}, "Ho": {"effective_coordination_number": 5.01, "oxygen_bond_angstrom": 2.236, "share_of_its_oxygens_on_Si": 0.48, "share_of_its_oxygens_on_Hf": 0.44}}, "Si_O_Si_bridges": 43, "oxygens_on_one_Si": 10, "O_O_bonds": 0}, "structure_from_the_learned_potentials": {"cell_angstrom": [10.5, 10.5, 30.0], "elements": "O Si O Si O O Si Si O Si O Si O O O O Si O O O O Si Si O O O Si O O O O O Si O O O O Si O O O O Si O O Si Si Si O O O Si O O Si O O O O O O Si Si O O O O O Si Si Si Si O O O O O Hf O Hf O Hf O O O O Hf O O O Hf O O O Hf Hf O O O O O Hf O O O Hf O O O O O Hf Hf Hf Hf Hf Hf O O Hf O O O O Hf Hf O Hf O O Hf O Hf O O O O Hf Hf Hf O O O O O O Ho O Al Ho O O O O Ho Al O O O Al O Ho O O Al O Al Ho O O Ho O O Al", "tags": "110001111000001110101000011001101010100010010100000011001001111111111100121211121111221212211211111221221222122112122122212212122222111122121211111111111111111111111111111111", "positions_angstrom": [[0.283, 3.039, 18.833], [4.016, 5.627, 13.57], [5.775, 4.204, 5.64], [0.482, 7.724, 6.283], [7.397, 4.171, 7.649], [2.976, 3.52, 10.018], [7.807, 1.097, 10.524], [5.626, 7.949, 12.65], [1.389, 8.5, 15.767], [7.151, 4.893, 6.203], [1.87, 5.605, 8.518], [2.647, 4.184, 8.528], [4.549, 8.046, 6.541], [10.038, 4.964, 7.514], [6.966, 2.347, 9.732], [6.458, 5.119, 10.583], [6.322, 6.594, 9.976], [0.224, 9.252, 5.738], [7.62, 7.596, 9.691], [6.677, 8.81, 7.654], [7.604, 1.125, 15.604], [1.114, 0.074, 6.191], [10.056, 5.0, 5.883], [2.691, 8.866, 8.444], [0.391, 0.531, 7.559], [0.449, 7.183, 12.233], [2.583, 4.056, 11.492], [0.072, 7.45, 7.858], [1.223, 1.496, 5.41], [10.066, 6.016, 9.984], [2.423, 10.352, 13.215], [8.544, 4.627, 5.379], [2.455, 9.321, 10.021], [0.797, 4.043, 5.403], [4.448, 1.448, 12.577], [3.434, 2.932, 5.694], [7.049, 10.234, 10.054], [5.918, 7.465, 7.172], [4.088, 4.281, 7.793], [10.306, 6.548, 5.401], [2.642, 7.932, 10.886], [8.363, 1.619, 7.744], [0.286, 5.98, 8.539], [9.918, 4.639, 12.174], [2.669, 10.062, 6.244], [8.562, 8.207, 13.141], [9.507, 0.617, 8.367], [7.537, 9.067, 8.999], [5.611, 6.534, 8.464], [2.092, 7.518, 6.231], [8.942, 9.605, 8.471], [4.738, 3.371, 6.597], [7.573, 1.618, 12.007], [9.371, 1.129, 9.988], [7.131, 2.637, 8.134], [1.788, 3.089, 7.656], [0.301, 0.013, 14.688], [5.706, 2.26, 7.367], [6.842, 6.506, 6.235], [8.524, 6.858, 12.189], [3.632, 10.271, 10.697], [0.238, 3.718, 13.247], [1.994, 6.923, 11.909], [5.539, 7.53, 11.09], [3.96, 4.393, 12.379], [6.976, 8.45, 13.382], [5.312, 6.56, 13.48], [1.085, 10.021, 10.417], [3.824, 10.475, 12.314], [9.839, 6.142, 11.591], [1.808, 2.898, 6.019], [3.081, 8.616, 6.879], [5.519, 0.319, 20.879], [2.027, 9.061, 24.617], [2.11, 5.418, 20.795], [5.527, 9.059, 24.613], [9.172, 9.085, 16.999], [0.25, 6.845, 20.477], [9.004, 8.041, 20.577], [3.778, 2.662, 24.179], [1.622, 3.139, 12.398], [3.727, 1.497, 20.369], [5.626, 0.262, 17.586], [2.231, 5.107, 17.216], [3.78, 4.131, 22.788], [7.279, 4.13, 22.798], [3.744, 6.756, 20.482], [2.036, 6.618, 24.562], [3.448, 7.898, 18.742], [0.277, 4.134, 22.801], [7.276, 2.657, 24.184], [0.352, 8.185, 18.906], [5.456, 7.956, 20.4], [9.026, 6.617, 24.569], [5.258, 9.025, 18.57], [0.229, 1.682, 20.412], [9.028, 5.614, 17.053], [8.481, 3.861, 14.98], [3.568, 10.499, 18.813], [2.031, 3.81, 24.609], [7.281, 1.405, 22.598], [2.035, 4.122, 19.053], [3.785, 6.66, 22.603], [0.269, 1.408, 22.603], [0.294, 5.489, 18.986], [5.53, 5.249, 23.086], [0.275, 9.38, 22.804], [7.28, 6.658, 22.607], [8.848, 2.801, 20.455], [3.776, 9.379, 22.797], [9.025, 3.809, 24.617], [9.089, 4.312, 19.085], [7.995, 2.239, 14.1], [3.778, 7.911, 24.19], [1.947, 9.326, 19.401], [0.277, 7.913, 24.197], [9.027, 5.25, 23.093], [2.096, 0.197, 20.948], [5.528, 1.366, 24.549], [7.277, 7.91, 24.193], [3.776, 1.405, 22.598], [9.01, 0.236, 20.931], [7.279, 9.377, 22.799], [5.528, 6.615, 24.563], [9.126, 9.497, 19.024], [0.276, 2.662, 24.187], [5.508, 5.52, 21.075], [5.528, 10.493, 23.08], [0.279, 6.66, 22.612], [9.025, 9.061, 24.621], [2.026, 10.497, 23.086], [5.524, 3.808, 24.61], [7.279, 6.951, 20.482], [2.054, 2.71, 20.677], [5.662, 2.763, 20.098], [9.06, 5.51, 20.9], [2.025, 1.37, 24.554], [9.025, 10.497, 23.087], [7.271, 1.438, 20.472], [2.03, 5.25, 23.087], [3.137, 0.753, 15.855], [9.023, 1.367, 24.56], [3.339, 2.468, 18.521], [7.155, 5.337, 19.195], [7.817, 0.67, 18.683], [0.716, 4.567, 14.51], [5.899, 3.262, 11.585], [5.379, 7.936, 16.917], [2.017, 10.12, 15.021], [4.36, 2.568, 14.652], [9.207, 9.504, 12.488], [5.269, 2.413, 16.549], [0.362, 0.209, 19.031], [6.425, 5.543, 16.37], [4.354, 5.945, 16.907], [4.077, 1.236, 17.357], [4.638, 9.193, 12.906], [2.793, 6.662, 13.293], [1.944, 5.474, 11.193], [7.779, 4.447, 16.435], [3.905, 4.823, 14.933], [0.317, 0.334, 12.338], [9.96, 2.29, 13.306], [9.162, 7.915, 14.67], [6.929, 1.529, 17.188], [7.307, 8.284, 18.715], [5.683, 4.452, 19.689], [0.582, 5.936, 16.188], [4.191, 5.165, 19.005], [6.216, 3.157, 13.678], [7.539, 7.488, 16.582], [2.033, 7.968, 20.877], [7.767, 3.185, 17.701], [10.194, 9.127, 15.578]]}, "structure_after_r2SCAN": {"cell_angstrom": [10.5, 10.5, 30.0], "elements": "O Si O Si O O Si Si O Si O Si O O O O Si O O O O Si Si O O O Si O O O O O Si O O O O Si O O O O Si O O Si Si Si O O O Si O O Si O O O O O O Si Si O O O O O Si Si Si Si O O O O O Hf O Hf O Hf O O O O Hf O O O Hf O O O Hf Hf O O O O O Hf O O O Hf O O O O O Hf Hf Hf Hf Hf Hf O O Hf O O O O Hf Hf O Hf O O Hf O Hf O O O O Hf Hf Hf O O O O O O Ho O Al Ho O O O O Ho Al O O O Al O Ho O O Al O Al Ho O O Ho O O Al", "tags": "110001111000001110101000011001101010100010010100000011001001111111111100121211121111221212211211111221221222122112122122212212122222111122121211111111111111111111111111111111", "positions_angstrom": [[0.461, 2.927, 18.479], [4.072, 5.76, 13.445], [5.775, 4.204, 5.64], [0.482, 7.724, 6.283], [7.397, 4.171, 7.649], [2.938, 3.538, 10.02], [7.805, 1.086, 10.496], [5.647, 8.117, 12.545], [1.511, 8.646, 15.562], [7.151, 4.893, 6.203], [1.87, 5.605, 8.518], [2.647, 4.184, 8.528], [4.549, 8.046, 6.541], [10.038, 4.964, 7.514], [6.963, 2.344, 9.716], [6.478, 5.154, 10.566], [6.334, 6.618, 9.96], [0.224, 9.252, 5.738], [7.643, 7.593, 9.659], [6.677, 8.81, 7.654], [7.814, 1.072, 15.341], [1.114, 0.074, 6.191], [10.056, 5.0, 5.883], [2.691, 8.866, 8.444], [0.391, 0.531, 7.559], [0.449, 7.279, 12.14], [2.615, 4.189, 11.467], [0.072, 7.45, 7.858], [1.223, 1.496, 5.41], [10.051, 5.984, 9.959], [2.446, 10.476, 12.976], [8.544, 4.627, 5.379], [2.479, 9.427, 9.964], [0.797, 4.043, 5.403], [4.425, 1.633, 12.366], [3.434, 2.932, 5.694], [7.03, 10.238, 10.031], [5.918, 7.465, 7.172], [4.088, 4.281, 7.793], [10.306, 6.548, 5.401], [2.66, 8.095, 10.909], [8.363, 1.619, 7.744], [0.286, 5.98, 8.539], [9.984, 4.735, 12.195], [2.669, 10.062, 6.244], [8.6, 8.328, 12.921], [9.507, 0.617, 8.367], [7.537, 9.067, 8.999], [5.611, 6.534, 8.464], [2.092, 7.518, 6.231], [8.942, 9.605, 8.471], [4.738, 3.371, 6.597], [7.562, 1.618, 11.958], [9.369, 1.149, 9.974], [7.131, 2.637, 8.134], [1.788, 3.089, 7.656], [0.376, 0.086, 14.432], [5.706, 2.26, 7.367], [6.842, 6.506, 6.235], [8.52, 6.927, 12.062], [3.696, 10.388, 10.522], [0.278, 3.831, 13.298], [2.001, 7.03, 11.857], [5.536, 7.61, 11.012], [4.048, 4.573, 12.228], [7.027, 8.592, 13.224], [5.309, 6.773, 13.433], [1.122, 10.17, 10.3], [3.856, 10.636, 12.128], [9.854, 6.195, 11.554], [1.808, 2.898, 6.019], [3.081, 8.616, 6.879], [5.692, 0.167, 20.441], [2.204, 8.923, 24.205], [2.253, 5.301, 20.375], [5.704, 8.921, 24.201], [9.283, 9.05, 16.697], [0.427, 6.716, 20.065], [9.201, 7.902, 20.187], [3.954, 2.524, 23.767], [1.724, 3.334, 12.486], [3.88, 1.381, 19.988], [5.807, 0.274, 17.328], [2.411, 5.142, 16.971], [3.957, 3.993, 22.376], [7.456, 3.992, 22.385], [3.922, 6.636, 20.092], [2.212, 6.48, 24.15], [3.646, 7.788, 18.336], [0.453, 3.996, 22.388], [7.453, 2.519, 23.772], [0.531, 8.021, 18.445], [5.61, 7.835, 20.04], [9.203, 6.479, 24.156], [5.437, 9.011, 18.263], [0.41, 1.558, 20.027], [9.055, 5.693, 16.78], [8.502, 3.971, 14.712], [3.7, 10.411, 18.404], [2.207, 3.672, 24.197], [7.458, 1.267, 22.186], [2.209, 4.01, 18.667], [3.962, 6.521, 22.191], [0.446, 1.27, 22.19], [0.425, 5.389, 18.518], [5.706, 5.11, 22.673], [0.451, 9.242, 22.391], [7.457, 6.52, 22.194], [9.024, 2.675, 20.093], [3.952, 9.241, 22.384], [9.202, 3.67, 24.205], [9.242, 4.182, 18.742], [8.052, 2.303, 13.916], [3.955, 7.772, 23.778], [2.107, 9.199, 18.967], [0.454, 7.775, 23.785], [9.204, 5.111, 22.681], [2.268, 0.06, 20.535], [5.705, 1.227, 24.137], [7.454, 7.772, 23.781], [3.953, 1.266, 22.185], [9.179, 0.107, 20.54], [7.456, 9.239, 22.387], [5.705, 6.477, 24.151], [9.287, 9.397, 18.686], [0.452, 2.523, 23.775], [5.668, 5.394, 20.678], [5.705, 10.355, 22.668], [0.456, 6.522, 22.199], [9.202, 8.922, 24.209], [2.202, 10.358, 22.674], [5.701, 3.669, 24.198], [7.441, 6.845, 20.093], [2.229, 2.586, 20.32], [5.832, 2.654, 19.715], [9.268, 5.378, 20.508], [2.202, 1.231, 24.142], [9.202, 10.359, 22.675], [7.434, 1.338, 20.085], [2.207, 5.112, 22.675], [3.263, 0.822, 15.546], [9.2, 1.228, 24.148], [3.515, 2.401, 18.165], [7.332, 5.217, 18.866], [8.036, 0.61, 18.314], [0.711, 4.654, 14.585], [5.878, 3.29, 11.49], [5.543, 8.051, 16.55], [2.099, 10.218, 14.772], [4.387, 2.694, 14.464], [9.221, 9.603, 12.203], [5.452, 2.377, 16.226], [0.533, 0.081, 18.649], [6.472, 5.592, 16.162], [4.442, 6.093, 16.65], [4.264, 1.19, 17.016], [4.714, 9.406, 12.765], [2.792, 6.74, 13.237], [1.99, 5.6, 11.104], [7.828, 4.512, 16.187], [4.003, 4.898, 14.769], [0.324, 0.457, 12.185], [10.033, 2.378, 13.189], [9.248, 8.026, 14.402], [7.097, 1.497, 16.88], [7.454, 8.22, 18.383], [5.848, 4.339, 19.282], [0.664, 6.082, 16.251], [4.38, 5.09, 18.626], [6.239, 3.22, 13.532], [7.644, 7.512, 16.215], [2.194, 7.85, 20.449], [7.91, 3.156, 17.372], [10.3, 9.191, 15.304]]}, "notes_on_the_results": {"known_limit": "Where our DFT code holds a lanthanide's 4f shell in the core, it uses pslibrary's PAW files with an added f projector. That projector was set by agreement with VASP, so a repeat in VASP isn't wholly independent. "}, "run_times": ["melt and quench of 2 cells with the learned potential PET-MAD, 64 runs (174 atoms): 2,247 to 5,195 s each on 4 vCPUs (AMD EPYC, Intel Xeon).", "r²SCAN relaxation in our DFT code, 128 runs (174 atoms): 154 to 872 s each on 16 vCPUs (AMD EPYC, Intel Xeon).", "HSE06 single point in our DFT code, 4 runs (174 atoms): 819 to 1,365 s each on 16 vCPUs (AMD EPYC, Intel Xeon)."]}